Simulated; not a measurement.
{"formula": "C10H13ClN2O4S", "space_group": "C2/m", "property": "electric field gradients and quadrupole couplings", "method": {"name": "r²SCAN+rVV10", "program": "dft", "known_error": "In our tests on 74 crystals, 83 quadrupole couplings of various elements lay typically 10% from the measured ones, and within 25% four times in five, though small ones can be far off."}, "notes": ["The gradients are for atoms at rest. Vzz is the tensor's principal value of largest size. A coupling is the size of eQVzz/h, for the isotope's tabulated quadrupole moment Q (Stone, IAEA, INDC(NDS)-0833, 2021). A site's number counts its element's sites in the structure's order.", "Our tests had no ²H, and no ¹⁴N in a molecule. Where water or a CH₃, NH₃ or NH₄ group turns, a measured coupling is an average, and can be far smaller.", "The remaining notes are on the crystal's structure and ground state.", "In a crystal of molecules, the gap in r²SCAN+rVV10 was typically 35 to 45% narrower than by G₀W₀ in our tests."], "caution": "Some of these results are doubtful; see the notes after them.", "values": {"sites": {"C1": {"Vzz_1e21_V_per_m2": 2.6, "asymmetry": 0.39}, "C2": {"Vzz_1e21_V_per_m2": -3.27, "asymmetry": 0.83}, "C3": {"Vzz_1e21_V_per_m2": -1.39, "asymmetry": 0.25}, "C4": {"Vzz_1e21_V_per_m2": 2.68, "asymmetry": 0.22}, "C5": {"Vzz_1e21_V_per_m2": -2.57, "asymmetry": 0.26}, "C6": {"Vzz_1e21_V_per_m2": 2.47, "asymmetry": 0.33}, "C7": {"Vzz_1e21_V_per_m2": 1.65, "asymmetry": 0.89}, "C8": {"Vzz_1e21_V_per_m2": 5.66, "asymmetry": 0.17}, "C9": {"Vzz_1e21_V_per_m2": 0.72, "asymmetry": 0.13}, "H1": {"Vzz_1e21_V_per_m2": 2.78, "asymmetry": 0.09, "isotope": "2H", "quadrupole_coupling_size_MHz": 0.192, "highest_NQR_line_MHz": 0.148}, "H2": {"Vzz_1e21_V_per_m2": 2.88, "asymmetry": 0.06, "isotope": "2H", "quadrupole_coupling_size_MHz": 0.199, "highest_NQR_line_MHz": 0.152}, "H3": {"Vzz_1e21_V_per_m2": 2.64, "asymmetry": 0.07, "isotope": "2H", "quadrupole_coupling_size_MHz": 0.182, "highest_NQR_line_MHz": 0.14}, "H4": {"Vzz_1e21_V_per_m2": 2.82, "asymmetry": 0.07, "isotope": "2H", "quadrupole_coupling_size_MHz": 0.195, "highest_NQR_line_MHz": 0.15}, "H5": {"Vzz_1e21_V_per_m2": 2.25, "asymmetry": 0.22, "isotope": "2H", "quadrupole_coupling_size_MHz": 0.155, "highest_NQR_line_MHz": 0.125}, "H6": {"Vzz_1e21_V_per_m2": 3.88, "asymmetry": 0.13, "isotope": "2H", "quadrupole_coupling_size_MHz": 0.268, "highest_NQR_line_MHz": 0.21}, "H7": {"Vzz_1e21_V_per_m2": 2.78, "asymmetry": 0.04, "isotope": "2H", "quadrupole_coupling_size_MHz": 0.192, "highest_NQR_line_MHz": 0.146}, "H8": {"Vzz_1e21_V_per_m2": 2.8, "asymmetry": 0.03, "isotope": "2H", "quadrupole_coupling_size_MHz": 0.193, "highest_NQR_line_MHz": 0.147}, "H9": {"Vzz_1e21_V_per_m2": 2.83, "asymmetry": 0.03, "isotope": "2H", "quadrupole_coupling_size_MHz": 0.196, "highest_NQR_line_MHz": 0.148}, "O1": {"Vzz_1e21_V_per_m2": 16.3, "asymmetry": 0.47, "isotope": "17O", "quadrupole_coupling_size_MHz": 10.1, "highest_NQR_line_MHz": 2.9}, "O2": {"Vzz_1e21_V_per_m2": -14.7, "asymmetry": 0.76, "isotope": "17O", "quadrupole_coupling_size_MHz": 9.1, "highest_NQR_line_MHz": 2.51}, "O3": {"Vzz_1e21_V_per_m2": 12.5, "asymmetry": 0.12, "isotope": "17O", "quadrupole_coupling_size_MHz": 7.73, "highest_NQR_line_MHz": 2.31}, "N1": {"Vzz_1e21_V_per_m2": 7.24, "asymmetry": 0.29, "isotope": "14N", "quadrupole_coupling_size_MHz": 3.58, "highest_NQR_line_MHz": 2.94}, "N2": {"Vzz_1e21_V_per_m2": -6.83, "asymmetry": 0.63, "isotope": "14N", "quadrupole_coupling_size_MHz": 3.38, "highest_NQR_line_MHz": 3.06}, "S": {"Vzz_1e21_V_per_m2": 1.98, "asymmetry": 0.49, "isotope": "33S", "quadrupole_coupling_size_MHz": 3.32, "highest_NQR_line_MHz": 1.72}, "Cl": {"Vzz_1e21_V_per_m2": 35.5, "asymmetry": 0.09, "Vzz_axis": "towards a neighbouring C", "isotope": "35Cl", "quadrupole_coupling_size_MHz": 70.1, "highest_NQR_line_MHz": 35.1}}}, "structure": {"cell": {"a": 16.165, "b": 6.643, "c": 12.29, "beta": 109.02}, "sites": [["C", "4i", 0.1256, 0, 0.4266], ["C", "4i", 0.1629, 0, 0.3402], ["C", "4i", 0.1808, 0, 0.5402], ["C", "4i", 0.2535, 0, 0.3656], ["C", "4i", 0.2718, 0, 0.5685], ["C", "4i", 0.3076, 0, 0.479], ["C", "4i", 0.2967, 0, 0.7719], ["C", "4i", 0.3387, 0, 0.9792], ["C", "8j", 0.1237, 0.309, 0.9574], ["H", "4i", 0.0553, 0, 0.4068], ["H", "4i", 0.2819, 0, 0.297], ["H", "4i", 0.2676, 0, 0.9546], ["H", "4i", 0.378, 0, 0.4991], ["H", "4i", 0.3938, 0, 0.6971], ["H", "8j", 0.026, 0.3833, 0.6861], ["H", "8j", 0.0525, 0.307, 0.9345], ["H", "8j", 0.1398, 0.2989, 0.878], ["H", "8j", 0.1508, 0.1775, 1.0102], ["O", "4i", 0.3604, 0, 0.8714], ["O", "4i", 0.4976, 0, 0.7056], ["O", "8j", 0.0842, 0.183, 0.6419], ["N", "4i", 0.2146, 0, 0.7667], ["N", "4i", 0.3264, 0, 0.6817], ["S", "4i", 0.1345, 0, 0.65], ["Cl", "4i", 0.0951, 0, 0.198]], "relaxed_in": "r²SCAN+rVV10", "starting_structure": "a measured one from the Crystallography Open Database"}, "ground_state": {"method": "r²SCAN+rVV10", "program": "dft", "energy_above_hull_meV_per_atom": 241, "magnetic_order": "none"}, "notes_on_the_results": {"notes": ["By Löwdin's projections, Cl's p orbital along the axis of Vzz holds 1.27 electrons, and the two across it 1.94 each on average. These counts move charge from anions to cations, so they compare only between sites with like neighbours, and to about 0.03 electron. In our tests such counts followed large changes of a gradient, but not always those of about 10%.", "Where the asymmetry is near 1, Vzz's sign and axis say little.", "The remaining notes are on the crystal's structure and ground state.", "The crystal's relaxation moved far from the starting structure.", "Its volume ends 6% smaller than in the measured structure from which it began. The calculation leaves out thermal and zero-point expansion."]}, "run_times": {"this_property": ["r²SCAN+rVV10 single point with electric field gradients (62 atoms, 72 k-points): 34 s on 16 vCPUs (Intel Xeon).", "r²SCAN+rVV10 single point (62 atoms, 72 k-points): 31 s on 16 vCPUs (Intel Xeon).", "Together these used 17 vCPU-minutes."]}}